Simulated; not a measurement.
{"formula": "MgCo5MnO12", "space_group": "P1", "property": "band gap", "method": {"name": "HSE06, without phonons or spin–orbit coupling", "program": "dft", "known_error": "In our tests on 44 magnetic insulators of 3d metals, HSE06 missed the measured gap, mostly an edge of absorption, by 0.7 eV on average, and was usually too wide."}, "notes": ["Excitations within a partly filled d shell can absorb light far below this gap.", "The remaining notes are on the crystal's structure and ground state.", "r²SCAN+U+rVV10 can choose the wrong magnetic order, or give one to a crystal that really has none."], "caution": "The crystal's structure or ground state is in some doubt; see the notes after the results.", "structure": {"cell": {"a": 4.849, "b": 4.844, "c": 9.372, "alpha": 84.97, "beta": 79.88, "gamma": 59.94}, "sites": [["Mg", "1a", -0.0035, -0.0007, 0.008], ["Co", "1a", 0.0934, 0.9984, 0.7277], ["Co", "1a", 0.4202, 0.332, 0.746], ["Co", "1a", 0.5801, 0.9959, 0.2693], ["Co", "1a", 0.7536, 0.6653, 0.7476], ["Co", "1a", 0.9135, 0.3313, 0.2721], ["Mn", "1a", 0.2481, 0.66, 0.2742], ["O", "1a", 0.0546, 0.3141, 0.8503], ["O", "1a", 0.1252, 0.6538, 0.6416], ["O", "1a", 0.2079, 0.3285, 0.3724], ["O", "1a", 0.2707, -0.001, 0.1594], ["O", "1a", 0.3667, 0.6806, 0.8509], ["O", "1a", 0.464, 1.0022, 0.6424], ["O", "1a", 0.5521, 0.6585, 0.3719], ["O", "1a", 0.6292, 0.3232, 0.1599], ["O", "1a", 0.7335, 1.0009, 0.8504], ["O", "1a", 0.7788, 0.3391, 0.6431], ["O", "1a", 0.8787, 0.0003, 0.3726], ["O", "1a", 0.9547, 0.6695, 0.1598]], "relaxed_in": "r²SCAN+U+rVV10 (U = 2.3 eV on Co and 1.7 eV on Mn)", "starting_structure": "a calculated one from the Materials Project"}, "values": {"band_gap_eV": 2.58, "gap_type": null, "least_direct_gap_eV": null, "sizes_of_the_largest_moments_within_atomic_spheres_μB": {"Mn": 2.61, "Co": 1.04}}, "ground_state": {"method": "r²SCAN+U+rVV10", "program": "dft", "energy_above_hull_meV_per_atom": 133, "band_gap_eV": 1.52, "magnetic_order": "antiferromagnetic", "kind_of_order_is_decided_in_this_method": false}, "notes_on_the_results": {"notes": ["Whether the gap is direct is left open, since the calculated cell, of 38 atoms, is nearly 6 copies of a smaller one, whose bands it folds together.", "The remaining notes are on the crystal's structure and ground state.", "The magnetic order is undecided, since the lowest states are too close to rank with confidence.", "The gap depends on the order: in r²SCAN+U+rVV10 and on the same k-points, another state, with a net moment of 2.0 μB per formula unit, has a gap that is 0.10 eV narrower."]}, "run_times": {"this_property": ["HSE06 single point with band energies (38 atoms, 24 k-points, bands at 4 k-points, spin-polarised): 2.5 min on 32 vCPUs (Intel Xeon)."]}}